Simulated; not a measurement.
{"formula": "KIrIn3", "space_group": "Pm-3m", "property": "Mössbauer parameters", "of": {"nucleus": "193Ir"}, "method": {"name": "r²SCAN", "program": "dft", "known_error": "In our tests its isomer shifts missed 7 measured ones by 0.12 mm/s on average, of a range of 2.5, but none was in an alloy."}, "notes": ["The parameters are for atoms at rest. They are calculated with harder PAW data than usual. Velocities are for the γ ray of 73 keV.", "The isomer shift is against Ir metal, from the density at the nucleus by a straight line that is fitted to the measured shifts of 7 sites. So few sites make the known error itself unsure, and five of them are complex ions, which we calculated in salts of our own choice.", "The values leave out spin–orbit coupling."], "values": {"sites": {"Ir": {"isomer_shift_mm_per_s": -0.34, "quadrupole_splitting_mm_per_s": 0}}}, "structure": {"cell": {"a": 5.206}, "sites": [["K", "1a", 0, 0, 0], ["Ir", "1b", 0.5, 0.5, 0.5], ["In", "3c", 0, 0.5, 0.5]], "relaxed_in": "r²SCAN", "starting_structure": "a calculated one from the Open Quantum Materials Database"}, "ground_state": {"method": "r²SCAN", "program": "dft", "energy_above_hull_meV_per_atom": 0, "magnetic_order": "none"}, "notes_on_the_results": {"notes": ["By Löwdin's projections, Ir's d orbitals hold 8.20 electrons. These counts move charge from anions to cations, so they compare only between sites with like neighbours, and to about 0.03 electron."]}, "run_times": {"this_property": ["r²SCAN single point with electric field gradients, 2 runs (5 atoms, 800 eV cutoff): 45 s (1,372 k-points) and 52 s (2,916 k-points) on 4 vCPUs (Intel Xeon).", "r²SCAN single point (5 atoms, 686 k-points): 10 s on 4 vCPUs (Intel Xeon).", "Together these used 7.1 vCPU-minutes."]}}